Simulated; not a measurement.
{"material": "amorphous SiO₂/largely crystalline HfO₂ with an oxide layer of 50% Al and 50% Eu", "family": "dipole layers between amorphous silica and largely crystalline hafnia", "design": {"dopant": "Eu", "codopant": "Al", "share": 50}, "added_cations_1e14_per_cm2": {"Al": 3.63, "Eu": 3.63}, "method": "Learned potentials made this structure. NEP89 quenched the two films, and PET-MAD relaxed them, and then, with every mass set to 25 u, melted the middle of the stack at 5000 K, held it at 3200 K for 4.5 ps, cooled it to 1400 K in 9 ps and then to 100 K, and relaxed it. r²SCAN in VASP at 420 eV (PAW, Γ point, dipole correction) then relaxed it for up to 12 steps, towards 0.12 eV/Å. Atoms tagged 0 stayed where the potentials put them, and those tagged 2 moved as one body. A threshold shift is the vacuum step of a blank, which is the same stack with a layer of HfO₂, less this stack's. The learned potential is poor for open 4f shells, so it melted Y in place of Eu, and only the DFT relaxation tells the two apart. There Eu is trivalent, with its 4f electrons held in the core, so their levels are left out of the gap. Our DFT code has no PAW file of Eu, Gd or Yb with 4f in the core, so VASP calculated these cells. The undoped ones are our DFT code's.", "check_against_measurements": "This method missed its check: for six elements, differences between mean shifts were 0.32 V off, where 0.25 was allowed and predicting no change gives 0.44. That supports a large change's direction, and not its size. The other quantities are unchecked. Measured with Al alone, in other stacks: +40 mV for each 10¹⁴/cm² (Suarez-Segovia et al., IEEE Electron Device Letters), and +0.12 V for 0.56 nm of its oxide (Zheng et al., IEEE Transactions on Electron Devices, 2022). No measured shift was compared for Eu.", "limits": "There is no silicon channel, gate metal or fixed charge, and the layer was put at the interface by hand. The potentials have no explicit long-range electrostatics. PET-MAD's energies favour large dipoles more than r²SCAN's do, so it probably exaggerates differences between layers. The slab's free faces can set its gap. The melt's height is fixed by an assumed volume for each oxide, which the added thickness mostly repeats.", "note": "This is one small glass. Its step scatters from glass to glass by 0.6 to 1.2 V, depending on the layer, so only the mean of many is a prediction. A state's shares are of its weight inside VASP's PAW spheres, and another division would give other shares.", "zero_of_the_shifts": "The blank only adds HfO₂ to HfO₂, which should shift nothing, yet its vacuum step lies 0.26 ± 0.05 V from that of the stack with no layer, for an unknown cause. So the zero of these shifts is unsure by about that much, and those from the blank were mostly more negative than the measured ones. This layer's mean shift is negative from the blank and positive from the stack with no layer, so the calculation doesn't show which way it moves a threshold.", "threshold_shift_of_all_cells_V": {"mean": -0.202, "standard_error": 0.072, "cells": 128, "mean_from_the_stack_with_no_layer": 0.062}, "r2SCAN": {"vacuum_step_hafnia_less_silica_eV": -2.194, "slab_gap_eV": 3.965, "highest_filled_state_shares": {"O": 0.91, "Si": 0.0, "Hf": 0.01, "Eu": 0.08, "Al": 0.0}, "lowest_empty_state_shares": {"O": 0.15, "Si": 0.0, "Hf": 0.85, "Eu": 0.0, "Al": 0.0}, "threshold_shift_V": 1.647, "largest_force_left_eV_per_angstrom": 0.122, "dopants": {"Al": {"effective_coordination_number": 4.14, "oxygen_bond_angstrom": 1.78, "share_of_its_oxygens_on_Si": 0.47, "share_of_its_oxygens_on_Hf": 0.33}, "Eu": {"effective_coordination_number": 5.21, "oxygen_bond_angstrom": 2.315, "share_of_its_oxygens_on_Si": 0.33, "share_of_its_oxygens_on_Hf": 0.57}}, "Si_O_Si_bridges": 42, "oxygens_on_one_Si": 12, "O_O_bonds": 0}, "structure_from_the_learned_potentials": {"cell_angstrom": [10.5, 10.5, 29.0], "elements": "O O Si Si O O O O O Si O O O Si Si Si O O Si O Si O O Si O Si O Si O O O O O O O Si Si O Si O Si Si Si O O O Si Si O Si O O O O Si O O Si O O O O O O Si O O O O O Si O Hf O O O O Hf Hf Hf O O O O O Hf O Hf O Hf O O O O Hf Hf O O Hf O O O Hf Hf Hf O O O O Hf O O Hf O O Hf Hf O O O O O O O O Hf O Hf O O O O Hf O O O Hf Hf O Hf O O Hf O Eu O Al O Eu O O O Al O Al Eu O O Eu O O Al O O", "tags": "01011100010100111110101100111011011000000010000101000001101110110101001122121222111121212111222212121112122211222112112212211112111212212221121211111111111111111111", "positions_angstrom": [[4.548, 9.423, 6.317], [9.623, 3.477, 9.48], [1.286, 8.733, 8.926], [1.665, 0.874, 9.902], [1.947, 7.191, 16.287], [3.301, 0.657, 10.03], [8.358, 1.677, 8.487], [8.595, 7.397, 7.78], [8.01, 4.345, 7.592], [4.381, 6.693, 10.286], [7.079, 8.586, 5.827], [1.508, 1.441, 11.457], [4.397, 6.359, 8.704], [4.321, 5.8, 7.207], [5.998, 6.762, 12.718], [5.452, 9.133, 16.551], [10.063, 8.054, 15.475], [6.158, 1.71, 18.041], [10.206, 4.478, 10.587], [0.946, 1.65, 8.469], [9.323, 7.231, 9.304], [2.76, 8.645, 8.238], [5.888, 1.471, 9.734], [4.634, 9.06, 11.858], [8.089, 6.135, 5.601], [7.242, 4.876, 6.248], [5.715, 6.297, 11.14], [4.31, 1.904, 9.792], [4.386, 10.357, 16.544], [6.336, 0.711, 5.345], [4.051, 8.266, 10.552], [3.174, 5.833, 10.858], [6.229, 2.314, 7.384], [3.508, 5.319, 17.987], [2.634, 4.252, 12.771], [0.662, 1.818, 6.858], [0.393, 9.435, 6.251], [3.767, 2.085, 8.319], [6.037, 2.273, 5.787], [2.039, 2.406, 6.282], [8.977, 3.139, 8.056], [6.831, 1.205, 8.385], [2.236, 0.618, 12.776], [0.237, 0.528, 5.952], [6.647, 10.227, 7.764], [4.456, 2.57, 5.646], [3.451, 2.866, 6.901], [7.71, 8.811, 11.632], [1.895, 8.942, 5.809], [2.747, 4.328, 11.194], [9.952, 2.892, 6.773], [6.951, 3.549, 5.275], [3.434, 4.455, 7.184], [9.718, 8.455, 5.658], [8.378, 7.651, 6.193], [4.879, 7.947, 13.024], [3.866, 3.211, 10.656], [3.227, 8.516, 6.664], [0.92, 10.452, 13.465], [1.308, 4.268, 10.425], [2.933, 1.647, 13.85], [3.613, 6.975, 6.337], [9.106, 4.536, 14.639], [3.517, 10.118, 12.423], [6.135, 9.835, 6.266], [9.386, 5.845, 10.182], [0.512, 7.299, 9.102], [5.873, 5.647, 13.836], [0.296, 9.447, 7.864], [5.799, 5.492, 6.641], [9.905, 3.529, 13.676], [1.194, 9.815, 10.11], [1.415, 0.12, 22.195], [5.25, 8.874, 21.716], [6.393, 0.16, 20.083], [0.047, 0.124, 23.668], [9.031, 7.11, 19.673], [9.252, 1.869, 23.296], [1.414, 7.12, 22.194], [9.252, 8.868, 23.298], [8.747, 1.818, 17.752], [1.054, 7.052, 20.028], [3.84, 0.188, 19.806], [1.125, 0.128, 19.84], [5.295, 7.123, 23.674], [7.518, 7.083, 18.289], [8.107, 0.119, 23.724], [4.909, 5.385, 19.631], [2.527, 1.87, 21.912], [10.12, 5.312, 19.594], [1.11, 3.631, 20.049], [6.365, 3.594, 16.359], [0.048, 7.123, 23.669], [8.107, 3.62, 23.722], [4.0, 8.868, 23.299], [6.664, 7.12, 22.2], [8.715, 5.28, 17.914], [10.5, 5.376, 21.711], [2.427, 0.152, 18.166], [7.775, 1.87, 21.912], [6.183, 5.511, 18.059], [1.437, 10.417, 16.37], [7.394, 3.604, 18.089], [1.415, 3.62, 22.195], [4.747, 8.805, 19.732], [8.106, 7.119, 23.725], [5.296, 0.122, 23.673], [7.776, 5.371, 21.911], [3.779, 3.614, 19.868], [4.921, 1.87, 19.65], [7.778, 8.869, 21.912], [5.296, 3.622, 23.674], [3.999, 5.369, 23.3], [0.879, 5.24, 17.986], [9.047, 3.555, 19.709], [4.0, 1.869, 23.301], [7.52, 0.159, 18.386], [6.307, 7.145, 20.068], [0.0, 8.874, 21.712], [5.249, 5.375, 21.717], [3.762, 7.023, 19.883], [0.047, 3.621, 23.667], [2.854, 3.621, 23.722], [0.756, 8.602, 18.0], [3.5, 1.985, 17.924], [10.169, 1.897, 19.546], [6.344, 3.608, 19.904], [6.664, 0.119, 22.201], [9.056, 0.174, 19.772], [6.05, 8.894, 18.168], [3.611, 3.716, 15.536], [2.855, 0.12, 23.723], [2.263, 7.018, 18.274], [10.5, 1.875, 21.71], [2.528, 8.87, 21.908], [6.894, 9.834, 16.11], [9.251, 5.37, 23.297], [6.663, 3.62, 22.2], [5.248, 1.875, 21.716], [2.332, 3.673, 18.414], [7.87, 7.192, 16.302], [2.854, 7.12, 23.722], [10.142, 8.866, 19.579], [2.527, 5.37, 21.91], [5.143, 5.497, 15.808], [5.034, 7.673, 16.127], [2.539, 3.329, 14.186], [9.925, 4.089, 12.152], [9.803, 5.96, 16.007], [3.246, 8.816, 18.304], [7.459, 7.521, 12.62], [8.672, 9.01, 17.912], [8.513, 8.889, 15.953], [0.948, 2.098, 17.934], [9.652, 0.192, 13.465], [4.853, 1.974, 16.057], [0.812, 3.348, 14.632], [6.192, 9.492, 11.424], [10.416, 1.51, 15.947], [8.669, 9.882, 12.334], [8.482, 8.291, 10.242], [1.023, 8.679, 16.18], [9.436, 1.969, 13.75], [9.232, 10.379, 15.2]]}, "structure_after_r2SCAN": {"cell_angstrom": [10.5, 10.5, 29.0], "elements": "O O Si Si O O O O O Si O O O Si Si Si O O Si O Si O O Si O Si O Si O O O O O O O Si Si O Si O Si Si Si O O O Si Si O Si O O O O Si O O Si O O O O O O Si O O O O O Si O Hf O O O O Hf Hf Hf O O O O O Hf O Hf O Hf O O O O Hf Hf O O Hf O O O Hf Hf Hf O O O O Hf O O Hf O O Hf Hf O O O O O O O O Hf O Hf O O O O Hf O O O Hf Hf O Hf O O Hf O Eu O Al O Eu O O O Al O Al Eu O O Eu O O Al O O", "tags": "01011100010100111110101100111011011000000010000101000001101110110101001122121222111121212111222212121112122211222112112212211112111212212221121211111111111111111111", "positions_angstrom": [[4.548, 9.423, 6.317], [9.702, 3.474, 9.431], [1.286, 8.733, 8.926], [1.656, 0.871, 9.856], [1.762, 6.908, 15.927], [3.293, 0.64, 10.006], [8.358, 1.677, 8.487], [8.595, 7.397, 7.78], [8.01, 4.345, 7.592], [4.425, 6.716, 10.257], [7.079, 8.586, 5.827], [1.481, 1.462, 11.403], [4.397, 6.359, 8.704], [4.321, 5.8, 7.207], [6.067, 6.824, 12.605], [5.291, 8.927, 16.241], [9.908, 7.902, 15.067], [6.056, 1.495, 17.703], [10.26, 4.503, 10.511], [0.946, 1.65, 8.469], [9.32, 7.216, 9.266], [2.76, 8.645, 8.238], [5.891, 1.467, 9.734], [4.587, 9.059, 11.788], [8.089, 6.135, 5.601], [7.242, 4.876, 6.248], [5.854, 6.473, 10.997], [4.314, 1.884, 9.783], [4.208, 10.141, 16.295], [6.336, 0.711, 5.345], [3.958, 8.252, 10.526], [3.359, 5.787, 10.973], [6.229, 2.314, 7.384], [3.374, 5.136, 17.697], [2.594, 4.199, 12.759], [0.662, 1.818, 6.858], [0.393, 9.435, 6.251], [3.767, 2.085, 8.319], [6.037, 2.273, 5.787], [2.039, 2.406, 6.282], [8.977, 3.139, 8.056], [6.831, 1.205, 8.385], [2.157, 0.564, 12.682], [0.237, 0.528, 5.952], [6.647, 10.227, 7.764], [4.456, 2.57, 5.646], [3.451, 2.866, 6.901], [7.649, 8.863, 11.466], [1.895, 8.942, 5.809], [2.786, 4.317, 11.189], [9.952, 2.892, 6.773], [6.951, 3.549, 5.275], [3.434, 4.455, 7.184], [9.718, 8.455, 5.658], [8.378, 7.651, 6.193], [4.9, 7.959, 12.954], [3.877, 3.175, 10.676], [3.227, 8.516, 6.664], [0.832, 10.364, 13.312], [1.375, 4.375, 10.369], [2.79, 1.574, 13.824], [3.613, 6.975, 6.337], [8.849, 4.364, 14.426], [3.472, 10.104, 12.378], [6.135, 9.835, 6.266], [9.39, 5.836, 10.14], [0.512, 7.299, 9.102], [5.931, 5.595, 13.582], [0.296, 9.447, 7.864], [5.799, 5.492, 6.641], [9.772, 3.444, 13.51], [1.184, 9.816, 10.109], [1.23, -0.115, 21.821], [5.065, 8.64, 21.342], [6.246, -0.06, 19.736], [-0.138, -0.111, 23.294], [8.876, 6.897, 19.336], [9.067, 1.635, 22.921], [1.229, 6.886, 21.82], [9.067, 8.634, 22.924], [8.647, 1.611, 17.446], [0.903, 6.805, 19.696], [3.712, -0.022, 19.453], [0.964, -0.148, 19.47], [5.11, 6.888, 23.3], [7.388, 6.864, 17.943], [7.922, -0.115, 23.349], [4.759, 5.182, 19.278], [2.342, 1.635, 21.537], [9.978, 5.092, 19.246], [0.971, 3.406, 19.694], [6.292, 3.365, 16.031], [-0.138, 6.888, 23.294], [7.922, 3.386, 23.348], [3.814, 8.634, 22.925], [6.478, 6.886, 21.826], [8.582, 5.076, 17.606], [10.314, 5.141, 21.337], [2.343, -0.01, 17.833], [7.59, 1.636, 21.538], [6.065, 5.283, 17.729], [1.277, 10.128, 16.139], [7.277, 3.399, 17.754], [1.229, 3.386, 21.82], [4.568, 8.581, 19.372], [7.921, 6.885, 23.351], [5.11, -0.113, 23.298], [7.591, 5.136, 21.537], [3.65, 3.396, 19.516], [4.796, 1.66, 19.284], [7.592, 8.635, 21.538], [5.11, 3.387, 23.3], [3.814, 5.135, 22.926], [0.752, 4.999, 17.66], [8.915, 3.332, 19.361], [3.815, 1.634, 22.927], [7.389, -0.048, 18.067], [6.142, 6.925, 19.706], [-0.185, 8.64, 21.337], [5.064, 5.14, 21.343], [3.606, 6.81, 19.546], [-0.138, 3.387, 23.292], [2.669, 3.386, 23.348], [0.492, 8.17, 17.621], [3.418, 1.776, 17.608], [10.037, 1.679, 19.208], [6.199, 3.385, 19.559], [6.479, -0.116, 21.826], [8.912, -0.036, 19.435], [5.903, 8.704, 17.841], [3.396, 3.566, 15.502], [2.67, -0.115, 23.349], [2.104, 6.794, 17.943], [10.314, 1.64, 21.335], [2.343, 8.636, 21.534], [6.706, 9.608, 15.729], [9.066, 5.135, 22.922], [6.478, 3.386, 21.826], [5.063, 1.641, 21.342], [2.244, 3.464, 18.049], [7.729, 7.0, 15.986], [2.669, 6.885, 23.347], [9.978, 8.644, 19.21], [2.342, 5.136, 21.536], [5.04, 5.314, 15.515], [4.814, 7.472, 15.877], [2.356, 3.258, 14.129], [9.956, 4.073, 12.046], [9.823, 5.772, 15.718], [3.018, 8.602, 18.005], [7.484, 7.673, 12.604], [8.511, 8.822, 17.568], [8.343, 8.688, 15.566], [0.886, 1.846, 17.655], [9.573, 0.12, 13.203], [4.753, 1.742, 15.66], [0.64, 3.344, 14.545], [6.113, 9.507, 11.296], [10.284, 1.316, 15.691], [8.602, 10.029, 11.971], [8.42, 8.249, 10.15], [0.867, 8.424, 15.848], [9.4, 1.871, 13.495], [9.031, 10.225, 14.873]]}, "run_times": ["melt and quench of 2 cells with the learned potential PET-MAD, 64 runs (164 atoms): 2,429 to 6,359 s each on 4 vCPUs (AMD EPYC, Intel Xeon).", "r²SCAN relaxation in VASP, 128 runs (164 atoms): 1,006 to 4,947 s each on 16 vCPUs (AMD EPYC, Intel Xeon).", "HSE06 single point in VASP, 4 runs (164 atoms): 1,212 to 1,855 s each on 16 vCPUs (AMD EPYC)."]}